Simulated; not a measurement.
{"film": "amorphous As₂Se₃", "guest": "Na", "method": "Plane-wave PAW DFT in our DFT code, at Γ, in fixed periodic cells with one added atom of the guest. Many starts were proposed by a learned potential, and r²SCAN found every structure here, with a cutoff of 330 eV, coarse grids and a held total spin. Energies are single points at those structures, with a free spin and the program's search for lower electronic states, in r²SCAN, r²SCAN+rVV10 and PBEsol at 570 eV, and in HSE06 and DD-PBE0 at 510 eV. (The cutoffs are smooth, and the program's warnings quote their upper ends, 10% higher.) Another method may prefer another site, spin or path than r²SCAN's. DD-PBE0 is PBE0 with 1/ε∞ of exact exchange, here 0.13. A full shell with a wide gap was tested for a magnetic state only in r²SCAN. There is no spin–orbit coupling, and no thermal or zero-point term. A cell's highest filled and lowest empty Kohn–Sham levels are given where they lie at the guest, shifted for its images, which can put them outside the gap.", "cells": "The film is modelled by 6 periodic cells, with no surface, which were chosen from 10 for a low energy and a wide gap. First a learned NEP potential quenched them from the melt at a median rate of about 0.5 K/ps under 0.3 GPa, and the learned PET-MAD-S 1.6 annealed those. r²SCAN, in an earlier build of our DFT code, then aged each by keeping whichever of over 100 local disturbances lowered it, and r²SCAN+rVV10 relaxed it to zero stress. This record uses 2 of them.", "check_against_measurements": "We found no measured energy of solution or charge level to check these against. The charges missed their comparison: cells with Cu, Ag or Au are stablest at −1 at mid-gap, while tracers of all three drift as about +1 in the real glass. In HSE06, +1 lies under 0.1 eV higher (4% of the gap or less). The guest's Bader charge is nearly the same at both, so the glass holds the two further electrons. Ten ions' bonds in silica, two silicate glasses and As₂Se₃ were a mean of 3.7% from those in X-ray absorption, and mostly too long, which missed our mark of 3%. The measured ions have compensating charges nearby, which these lack, and six are in a glass of another composition.", "known_errors": "Cells scatter by a median 0.14 eV, and in 10 trials another seed's first search moved the stablest energy by a mean of 0.15 eV (each about 6% of a typical one), and at worst by 0.65 eV. In cells four times as large, 9 energies at charge +1 moved by a mean of 0.02 eV (about 1%), 16 at +2 by 0.10 eV (2%), and 10 at higher charges by 0.25 eV (5%), and at worst by 0.53 eV. About a tenth of charged sites have a potential that is centred away from the guest, and can be further off. VASP's r²SCAN, at the same structures, differed from 21 energies of solution by a mean of 0.04 eV (1.5%). A search twice as hard found a site over 0.1 eV lower for 16 of 81 charges, and ended that much higher for 3. Real films have rarer and deeper sites, and other defects, than a few small cells do, and their density may differ.", "film_alone": {"atoms_in_a_cell": {"As": 42, "Se": 63}, "density_g_per_cm3": 4.47, "r²SCAN_permittivity_at_Γ_as_a_median_of_three_cells": {"static": 10.57, "optical": 7.47}, "gap_at_Γ_eV": {"r²SCAN": 1.52, "r²SCAN+rVV10": 1.5, "PBEsol": 1.23, "HSE06": 2.0, "DD-PBE0": 2.0}, "flaws_summed_over_these_cells": {"As with 4 bonds": 1, "Se with 3 bonds": 2, "Se with 1 bonds": 1}}, "definitions": "An energy of solution is that of moving one atom from its own crystal (bcc Na, relaxed in each semilocal method on a dense mesh), or from the vacuum, to the lowest site found in a cell. Any electrons go to or from the middle of that method's gap. A real contact sets another Fermi level, and each eV higher adds the charge × 1 eV, so a negative energy needn't mean that the metal dissolves. A charge is the whole cell's, and needn't be the guest's oxidation state. Its images are corrected by Kumagai and Oba's scheme. Charges from 0 to +1 were tried. A learned potential relaxed over 100 starts in a cell, in its voids and its bonds, and at each charge r²SCAN relaxed the lowest few and some others. The guest replaces no atom, so a slow reaction with the film could end lower. A charge has values only if r²SCAN leaves no loose electron, hole or spin in the film in at least half of the cells, though the film's own bonds may take up or give a pair of electrons. A level under 0 or over the gap lies in a band. Two of the film's atoms count as bonded up to 0.33 Å over their covalent radii's sum, unless both are Si, Ge, B or P and they share two or more N, O or C neighbours. A bond is listed as broken or made only if their distance also changes by over 0.5 Å, and a metal's contacts with metals, Si or Ge aren't listed.", "stablest_charge_at_mid-gap": {"r²SCAN": "+1", "r²SCAN+rVV10": "+1", "PBEsol": "+1", "HSE06": "+1", "DD-PBE0": "+1"}, "its_mean_energy_of_solution_eV": {"from_its_crystal": {"r²SCAN": -1.89, "r²SCAN+rVV10": -1.99, "PBEsol": -1.77}, "from_the_free_atom": {"r²SCAN": -2.96, "r²SCAN+rVV10": -3.12, "PBEsol": -2.92, "HSE06": -2.83, "DD-PBE0": -2.76}}, "references'_moments_μB": {"the_free_atom": 1.0}, "methods_agree_on": {"the_sign_from_its_crystal": true, "the_sign_from_the_free_atom": true}, "by_charge": {"+1": {"mean_from_its_crystal_eV": {"r²SCAN": -1.89, "r²SCAN+rVV10": -1.99, "PBEsol": -1.77}, "mean_from_the_free_atom_eV": {"r²SCAN": -2.96, "r²SCAN+rVV10": -3.12, "PBEsol": -2.92, "HSE06": -2.83, "DD-PBE0": -2.76}, "r²SCAN_lowest_sites": {"cell 1": {"from_its_crystal_eV": -1.85, "charge_correction_in_that_eV": 0.14, "film's_bonds_changed": "none", "neighbours_Å": "Se 2.85, Se 2.94, Se 2.95, Se 3.03, Se 3.29, As 3.36, As 3.43", "guest's_Bader_charge_e": 0.85, "cell's_moment_μB": 0, "atoms_within_3.6_Å_of_the_guest_xyz": "Se -2.28 -0.65 -1.58; Se -0.01 0.14 2.94; Se 2.82 -0.78 -0.39; Se -0.42 2.98 -0.34; Se 0.32 -3.11 -1.03; As 1.25 2.78 1.41; As 2.34 0.28 -2.49"}, "cell 2": {"from_its_crystal_eV": -1.92, "charge_correction_in_that_eV": 0.14, "film's_bonds_changed": "none", "neighbours_Å": "Se 2.95, Se 3.01, Se 3.05, Se 3.10, Se 3.16, Se 3.27", "guest's_Bader_charge_e": 0.87, "cell's_moment_μB": 0, "atoms_within_3.6_Å_of_the_guest_xyz": "Se -1.13 2.39 -1.31; Se -1.41 -2.38 1.18; Se 3.01 0.04 -0.49; Se -0.13 -1.03 -2.92; Se -1.19 1.50 2.51; Se 0.86 2.55 1.86"}}}}, "charges_with_no_value": {"0": "In r²SCAN an electron lies in the film, away from the guest, in most or all of the cells."}, "doubts": ["Some of these results are doubtful; see the notes after them."], "notes_on_the_results": {"doubts": ["At charge +1 in cell 1, the guest binds to or undoes a flaw of the cell's own (As with 4 bonds), which may hold some of the charge, and may be rarer in a real film."]}, "run_times": ["the guest's starting places, by geometry alone, 2 runs: 10 s each on 4 vCPUs (AMD EPYC 9755).", "relaxations with a learned potential, and not DFT, 8 runs (106 atoms): 4 to 14 s each on one shared H100.", "relaxations at each charge, in r²SCAN at the searches' cutoff, in our DFT code, 2 runs (106 atoms): 42 to 63 s each on one H100.", "single points in r²SCAN, then r²SCAN+rVV10, then PBEsol, with the search for lower states, in our DFT code, 4 runs (105 to 106 atoms): 141 to 485 s each on 8 vCPUs (AMD EPYC, AMD EPYC 9755).", "single points in HSE06, then DD-PBE0, with the search for lower states, in our DFT code, 2 runs (105 atoms): 23 to 62 s each on one H200.", "single points in HSE06, then DD-PBE0, with the search for lower states, in our DFT code, 2 runs (106 atoms): 23 to 51 s each on one H100.", "relaxations of the film with the guest taken out, in r²SCAN at the searches' cutoff, in our DFT code, 2 runs (105 atoms): 103 to 127 s each on 4 vCPUs (AMD EPYC 9755).", "the free atom in r²SCAN, in our DFT code (1 atoms): 24 s on 8 vCPUs (AMD EPYC).", "the free atom in r²SCAN+rVV10, in our DFT code (1 atoms): 30 s on 8 vCPUs (AMD EPYC).", "the free atom in PBEsol, in our DFT code (1 atoms): 10 s on 8 vCPUs (AMD EPYC).", "the free atom in HSE06, in our DFT code (1 atoms): 23 s on 8 vCPUs (AMD EPYC).", "the free atom in DD-PBE0, in our DFT code (1 atoms): 33 s on 8 vCPUs (AMD EPYC 9755).", "the guest's own crystal, relaxed in r²SCAN, in our DFT code (1 atoms): 10 s on 8 vCPUs (AMD EPYC).", "the guest's own crystal, relaxed in r²SCAN+rVV10, in our DFT code (1 atoms): 10 s on 8 vCPUs (AMD EPYC).", "the guest's own crystal, relaxed in PBEsol, in our DFT code (1 atoms): 8 s on 8 vCPUs (AMD EPYC)."]}